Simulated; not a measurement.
{"formula": "ScMg2Au6", "space_group": "C2/c", "property": "electric field gradients and quadrupole couplings", "method": {"name": "r²SCAN", "program": "dft", "known_error": "These runs use's own PAW data, which differ from the ground state's."}, "notes": ["The gradients are for atoms at rest. Vzz is the tensor's principal value of largest size. A coupling is the size of eQVzz/h, for the isotope's tabulated quadrupole moment Q (Stone, IAEA, INDC(NDS)-0833, 2021). A site's number counts its element's sites in the structure's order.", "Spin–orbit coupling is left out, which can move the gradients at and beside Au. In our tests it moved some heavy elements' by next to nothing, and Bi's in Bi₂Se₃ by over half."], "caution": "Some of these results are doubtful; see the notes after them.", "values": {"sites": {"Sc": {"Vzz_1e21_V_per_m2": 1.08, "asymmetry": 0.46, "isotope": "45Sc", "quadrupole_coupling_size_MHz": 5.76, "highest_NQR_line_MHz": 1.21}, "Mg": {"Vzz_1e21_V_per_m2": -0.32, "asymmetry": 0.91, "isotope": "25Mg", "quadrupole_coupling_size_MHz": 1.54, "highest_NQR_line_MHz": 0.412}, "Au1": {"Vzz_1e21_V_per_m2": 15.1, "asymmetry": 0.94, "Vzz_axis": "at 16° to its shortest bond (to Mg)", "isotope": "197Au", "quadrupole_coupling_size_MHz": 200, "highest_NQR_line_MHz": 114}, "Au2": {"Vzz_1e21_V_per_m2": -11.2, "asymmetry": 0.55, "Vzz_axis": "at 82° to its shortest bond (to Sc)", "isotope": "197Au", "quadrupole_coupling_size_MHz": 148, "highest_NQR_line_MHz": 77.6}, "Au3": {"Vzz_1e21_V_per_m2": -10.8, "asymmetry": 0.73, "Vzz_axis": "at 88° to its shortest bond (to Mg)", "isotope": "197Au", "quadrupole_coupling_size_MHz": 142, "highest_NQR_line_MHz": 77.3}}}, "structure": {"cell": {"a": 13.32, "b": 9.842, "c": 4.987, "beta": 99.87}, "sites": [["Sc", "4e", 0, 0.1302, 0.25], ["Mg", "8f", 0.169, 0.3744, 0.0843], ["Au", "8f", 0.0583, 0.3789, 0.5276], ["Au", "8f", 0.1098, 0.122, 0.8053], ["Au", "8f", 0.2225, 0.1285, 0.3542]], "relaxed_in": "r²SCAN", "starting_structure": "a calculated one from the Alexandria database"}, "ground_state": {"method": "r²SCAN", "program": "dft", "energy_above_hull_meV_per_atom": 59, "magnetic_order": "none"}, "notes_on_the_results": {"notes": ["By Löwdin's projections in the DFT code, Au1's d orbitals hold 9.77 electrons, and dxy + dx²−y² − (dxz + dyz)/2 − dz² is +0.03, with z along the axis of Vzz; Au2's d orbitals hold 9.70 electrons, and dxy + dx²−y² − (dxz + dyz)/2 − dz² is 0.00, with z along the axis of Vzz; Au3's d orbitals hold 9.77 electrons, and dxy + dx²−y² − (dxz + dyz)/2 − dz² is +0.02, with z along the axis of Vzz. These counts move charge from anions to cations, so they compare only between sites with like neighbours, and to about 0.03 electron. A positive imbalance makes Vzz more positive, but uneven p orbitals, which aren't counted, often outweigh it.", "The gradient at Au1, Au2 and Au3 is less sure than the known error says. Those of linear gold(I) were 11 to 38% too small, and those of square-planar gold(III) up to 1.9 mm/s off, most of all where the measured one is near zero.", "At Sc and Mg, a coarser mesh of k-points may change the gradient by up to a quarter, or by 0.04 × 10²¹ V/m² where it is small.", "Where the asymmetry is near 1, Vzz's sign and axis say little."]}, "run_times": {"this_property": ["r²SCAN single point with electric field gradients (18 atoms, 640 k-points): 38 s on 16 vCPUs (Intel Xeon).", "r²SCAN single point with electric field gradients on a coarser k-mesh as a check (18 atoms, 288 k-points): 77 s on 4 vCPUs (Intel Xeon).", "r²SCAN single point (18 atoms, 288 k-points): 30 s on 16 vCPUs (AMD EPYC).", "Together these used 23 vCPU-minutes."]}}